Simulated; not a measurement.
{"formula": "Y5Ni2Au2", "space_group": "Cmce", "property": "plasma frequency and Fermi velocity", "method": {"name": "r²SCAN", "program": "The DFT code and BoltzTraP2 26.3.1", "known_error": "In our tests on 28 metals, its plasma frequencies missed the measured ones by 13% in the median and were mostly too high, most of all in the magnets Fe and FeSn, at 1.7 and 2.6 times the measured."}, "notes": ["BoltzTraP2 interpolated the bands from 620 irreducible k-points. The sums over the Fermi surface are at 300 K, without spin–orbit coupling. The plasma frequency is Drude's, unscreened. All electrons are taken to have one mean free path λ, which isn't calculated. Correlations that make electrons heavier are left out."], "values": {"plasma_frequency_eV": 2.08, "rms_fermi_velocity_1e5_m_per_s": 2.44, "resistivity_times_mean_free_path_1e-16_ohm_m2": 30.6, "lowest_plasma_frequency_eV": 1.65, "highest_plasma_frequency_eV": 2.32, "resistivity_times_mean_free_path_along_best_axis_1e-16_ohm_m2": 25.7, "resistivity_times_mean_free_path_along_worst_axis_1e-16_ohm_m2": 43.6}, "structure": {"cell": {"a": 15.656, "b": 7.249, "c": 7.371}, "sites": [["Y", "4a", 0, 0, 0], ["Y", "16g", 0.1333, 0.1765, 0.3238], ["Ni", "8f", 0, 0.1107, 0.612], ["Au", "8d", 0.2099, 0, 0]], "relaxed_in": "r²SCAN", "starting_structure": "a calculated one from the Alexandria database"}, "ground_state": {"method": "r²SCAN", "program": "dft", "energy_above_hull_meV_per_atom": 58, "magnetic_order": "none"}, "notes_on_the_results": {"notes": ["The plasma frequency is 2.32 eV along c, 2.20 along a and 1.65 along b, with a root mean square of 2.08. On their own k-mesh, these sums have 0.65 states per eV and atom at the Fermi level.", "The resistivity times λ is 25.7 × 10⁻¹⁶ Ω m² along c, 27.5 along a and 43.6 along b, with a harmonic mean of 30.6."]}, "run_times": {"this_property": ["r²SCAN single point with band energies, 7 runs (18 atoms, 120 k-points): from 20 s (bands at 115 k-points) to 95 s (bands at 320 k-points) on 16 vCPUs, summing to 5.4 min.", "BoltzTraP2, band interpolation and Boltzmann transport, 4 runs (18 atoms, 11 bands): from 2 s (42 irreducible k-points) to 4 s (620 irreducible k-points) on 4 vCPUs (AMD EPYC), summing to 10 s.", "Together these used 87 vCPU-minutes."]}}